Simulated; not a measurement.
{"material": "amorphous Si₀.₉Ta₀.₁O₁.₇₆N₀.₂ on InAs", "family": "amorphous insulators on silicon, germanium and other cubic channels", "design": {"channel": "InAs", "host": "Si", "guest": "Ta", "share": 0.1, "nitrogen": 0.1}, "what": "one periodic stack of amorphous Si₀.₉Ta₀.₁O₁.₇₆N₀.₂ and InAs(001), with two interfaces", "formula": "In48Ta6As40N12O113Si52", "method": "A stack is periodic, with two abrupt interfaces on InAs(001), and has no native oxide, interlayer, hydrogen or fixed charge. Both of the channel's faces end in In. The insulator has just enough extra anions to take the electrons of the faces' cut bonds. The insulator was melted and quenched between the faces by the learned potential PET-MAD, with every mass set to 25 u, under restraints that keep the channel whole, its back bonds free of anions, the anions apart and the film unpolarised. Then r²SCAN relaxed it for up to about eight steps at one k-point, with the channel's inner planes held, and lined up the two sides by the potentials at their atoms. The insulator's edges are medians over 6 cells of the glass alone, which PET-MAD quenched and r²SCAN relaxed. They are from PBE0 with 1/ε∞ of exact exchange, in one snapshot of PET-MAD's zero-point and 300 K vibrations. The channel's edges are HSE06's at r²SCAN's lattice, with the valence edge raised as spin–orbit coupling raises r²SCAN's. The code is our DFT code, but for the channel's lattice and spin–orbit shift and the glass's ε∞, which are VASP's.", "check_against_measurements": {"summary": "This method failed its check, against internal photoemission from one group on 12 channels and photoemission from seven groups on silicon. Between channels, a change in the insulator's conduction edge over the channel's valence edge was 0.68 eV off (root mean square), where 0.5 was allowed and predicting no change gives 0.70. A change of insulator was 0.69 eV off for electrons, against 0.64, and 0.87 for holes, against 0.92. Without silica, both were about twice as far off as predicting no change. Against internal photoemission, the conduction edges of insulators other than silica lay 0.5 eV too low on silicon, on average, and 0.5 eV too high on germanium. Barriers for holes were 0.7 eV too high on average, and Al₂O₃'s and HfO₂'s on silicon 0.9 to 2.3 eV too high. Nine of the alloy channels weren't compared, SiGe among them. The channel's gap, which the barrier for electrons subtracts, is unchecked, as are the density, the permittivity and the bonds.", "properties": {}}, "caveats": ["The potential feels no long-range field, and it sets where the ions near the interface end up, and so the interface's dipole. Melting eight pairs again in r²SCAN moved their mean barriers by up to 0.7 eV, and the standard errors leave that out.", "A stack has a gap if r²SCAN gives it over 0.3 eV at its one k-point. The others are averaged in, and the mean is unsound if they are the majority.", "By our own rule, a cell is partly crystallised if its cations' strongest Bragg peak is over half a perfect crystal's. Glassy ones have 0.15 to 0.4 of it, and some lie between.", "The hybrid's gaps of these glasses can miss those of real films by about 2 eV either way. Silica's is 9.9 eV against a measured 8.9 (Afanas'ev and Stesmans, 2000)."], "this_stack": {"electron_barrier_ev": null, "hole_barrier_ev": null, "r2scan_gap_at_one_k_point_ev": 0.155}, "mean_of_all_stacks": {"electron_barrier_ev": null, "hole_barrier_ev": null, "percent_with_a_gap": 30.0}, "partly_crystallised": false, "strongest_bragg_peak_of_the_cations": 0.135, "mean_atom_of_the_channel_faces": {"bonds_to_insulator_anions": 2.125, "bonds_to_insulator_cations": 0.188, "bonds_along_the_face": 0.0, "share_with_under_four_bonds": 0.125}, "largest_force_left_ev_angstrom": 0.07, "quench_ps": 13.8, "structure_from_learned_potential": {"lattice_angstrom": [[12.219, 0.0, 0.0], [0.0, 12.219, 0.0], [0.0, 0.0, 34.679]], "sites_fractional": [["In", 0.0383, 0.0245, 0.4399], ["In", 0.2699, 0.272, 0.4309], ["In", 0.0342, 0.5132, 0.4376], ["In", 0.2599, 0.7348, 0.4218], ["In", 0.4939, 0.0088, 0.4339], ["In", 0.7096, 0.2101, 0.4385], ["In", 0.5125, 0.4708, 0.4531], ["In", 0.7824, 0.7631, 0.4421], ["As", 0.1303, 0.3807, 0.3906], ["As", 0.3888, 0.1398, 0.3875], ["As", 0.1314, 0.8806, 0.3938], ["As", 0.411, 0.6169, 0.3935], ["As", 0.6329, 0.3792, 0.3994], ["As", 0.8831, 0.1339, 0.3997], ["As", 0.6306, 0.8746, 0.3995], ["As", 0.8866, 0.6265, 0.3977], ["In", 0.9979, 0.2532, 0.3512], ["In", 0.2574, 0.0068, 0.3504], ["In", 0.0009, 0.7533, 0.3513], ["In", 0.2633, 0.5117, 0.351], ["In", 0.5148, 0.2647, 0.3485], ["In", 0.7562, 0.0017, 0.3548], ["In", 0.5088, 0.7599, 0.3509], ["In", 0.7569, 0.5054, 0.3529], ["As", 0.125, 0.125, 0.3083], ["As", 0.375, 0.375, 0.3083], ["As", 0.125, 0.625, 0.3083], ["As", 0.375, 0.875, 0.3083], ["As", 0.625, 0.125, 0.3083], ["As", 0.875, 0.375, 0.3083], ["As", 0.625, 0.625, 0.3083], ["As", 0.875, 0.875, 0.3083], ["In", 0.0, 0.0, 0.2643], ["In", 0.25, 0.25, 0.2643], ["In", 0.0, 0.5, 0.2643], ["In", 0.25, 0.75, 0.2643], ["In", 0.5, 0.0, 0.2643], ["In", 0.75, 0.25, 0.2643], ["In", 0.5, 0.5, 0.2643], ["In", 0.75, 0.75, 0.2643], ["As", 0.125, 0.375, 0.2202], ["As", 0.375, 0.125, 0.2202], ["As", 0.125, 0.875, 0.2202], ["As", 0.375, 0.625, 0.2202], ["As", 0.625, 0.375, 0.2202], ["As", 0.875, 0.125, 0.2202], ["As", 0.625, 0.875, 0.2202], ["As", 0.875, 0.625, 0.2202], ["In", 0.0, 0.25, 0.1762], ["In", 0.25, 0.0, 0.1762], ["In", 0.0, 0.75, 0.1762], ["In", 0.25, 0.5, 0.1762], ["In", 0.5, 0.25, 0.1762], ["In", 0.75, 0.0, 0.1762], ["In", 0.5, 0.75, 0.1762], ["In", 0.75, 0.5, 0.1762], ["As", 0.125, 0.125, 0.1321], ["As", 0.375, 0.375, 0.1321], ["As", 0.125, 0.625, 0.1321], ["As", 0.375, 0.875, 0.1321], ["As", 0.625, 0.125, 0.1321], ["As", 0.875, 0.375, 0.1321], ["As", 0.625, 0.625, 0.1321], ["As", 0.875, 0.875, 0.1321], ["In", 0.0134, 0.9879, 0.09], ["In", 0.2443, 0.2525, 0.087], ["In", 0.9934, 0.5087, 0.0885], ["In", 0.2646, 0.7341, 0.09], ["In", 0.5027, 0.9981, 0.0875], ["In", 0.7413, 0.2541, 0.0902], ["In", 0.5027, 0.4969, 0.0899], ["In", 0.7537, 0.7516, 0.0876], ["As", 0.1149, 0.3836, 0.0441], ["As", 0.3735, 0.1245, 0.0442], ["As", 0.1424, 0.8569, 0.0471], ["As", 0.394, 0.622, 0.0421], ["As", 0.6136, 0.3707, 0.0441], ["As", 0.886, 0.1314, 0.0575], ["As", 0.636, 0.8817, 0.0432], ["As", 0.8897, 0.6426, 0.0414], ["In", 0.9618, 0.2707, 0.0064], ["In", 0.2801, 0.9701, 0.0034], ["In", 0.0371, 0.7658, 0.9896], ["In", 0.2518, 0.5027, 0.0036], ["In", 0.4693, 0.2633, 0.9974], ["In", 0.7759, 0.0237, 0.0073], ["In", 0.5541, 0.7229, 0.0017], ["In", 0.7521, 0.5052, 0.0116], ["O", 0.2282, 0.0549, 0.7967], ["O", 0.784, 0.7167, 0.7922], ["Si", 0.1727, 0.8234, 0.6609], ["O", 0.3156, 0.3525, 0.9766], ["Si", 0.5179, 0.7342, 0.7983], ["O", 0.9594, 0.7646, 0.9385], ["Si", 0.277, 0.0328, 0.6911], ["O", 0.4059, 0.7581, 0.8215], ["Si", 0.0122, 0.3377, 0.6225], ["Ta", 0.6514, 0.63, 0.5924], ["O", 0.98, 0.9967, 0.4947], ["O", 0.7057, 0.1707, 0.9919], ["Si", 0.9223, 0.6076, 0.7048], ["N", 0.585, 0.1342, 0.4752], ["Si", 0.0697, 0.7763, 0.7401], ["O", 0.4291, 0.0174, 0.826], ["O", 0.9118, 0.6125, 0.5225], ["O", 0.2699, 0.1418, 0.6654], ["Si", 0.7842, 0.3908, 0.5832], ["O", 0.1322, 0.9734, 0.9731], ["Si", 0.1323, 0.3717, 0.5316], ["Si", 0.8477, 0.8369, 0.9362], ["O", 0.2397, 0.7106, 0.6645], ["Si", 0.9134, 0.2052, 0.681], ["O", 0.8199, 0.9121, 0.7597], ["Si", 0.2393, 0.5546, 0.7524], ["N", 0.3743, 0.9697, 0.4765], ["Si", 0.0614, 0.3646, 0.89], ["O", 0.7808, 0.224, 0.6745], ["Si", 0.9401, 0.0449, 0.6124], ["Ta", 0.6707, 0.6194, 0.9174], ["O", 0.0243, 0.4387, 0.5444], ["O", 0.5294, 0.7429, 0.9425], ["O", 0.8793, 0.9089, 0.4368], ["O", 0.8974, 0.392, 0.6072], ["O", 0.2856, 0.8733, 0.7642], ["O", 0.5371, 0.5525, 0.897], ["O", 0.9293, 0.4447, 0.4755], ["O", 0.8506, 0.3377, 0.7719], ["Si", 0.8733, 0.2088, 0.7657], ["Si", 0.806, 0.7814, 0.7524], ["O", 0.1747, 0.1837, 0.9754], ["O", 0.2359, 0.4519, 0.7835], ["Si", 0.4812, 0.2176, 0.4974], ["Si", 0.4171, 0.5035, 0.8866], ["O", 0.3944, 0.0371, 0.7131], ["Si", 0.4339, 0.8322, 0.9349], ["O", 0.3465, 0.5809, 0.5093], ["O", 0.8107, 0.4223, 0.5384], ["Si", 0.0992, 0.7632, 0.8702], ["O", 0.0348, 0.5943, 0.6823], ["N", 0.6074, 0.9696, 0.7462], ["Si", 0.5906, 0.8368, 0.7261], ["O", 0.2862, 0.5262, 0.6231], ["N", 0.0498, 0.0043, 0.5838], ["Si", 0.2686, 0.5198, 0.4786], ["Si", 0.4651, 0.6493, 0.5184], ["N", 0.2439, 0.5059, 0.7077], ["Si", 0.971, 0.154, 0.8457], ["Si", 0.3243, 0.1845, 0.626], ["Si", 0.2278, 0.2829, 0.9499], ["O", 0.6474, 0.5946, 0.9749], ["Si", 0.5227, 0.0128, 0.7079], ["O", 0.9701, 0.7882, 0.5613], ["O", 0.0792, 0.8879, 0.7673], ["O", 0.2304, 0.3939, 0.5623], ["O", 0.3306, 0.5545, 0.9191], ["Si", 0.4418, 0.9085, 0.5147], ["Si", 0.2464, 0.4756, 0.8303], ["O", 0.5374, 0.216, 0.947], ["O", 0.8905, 0.519, 0.7366], ["O", 0.9741, 0.5097, 0.8038], ["Si", 0.7022, 0.1168, 0.6707], ["O", 0.3652, 0.5294, 0.8439], ["N", 0.1497, 0.6745, 0.7573], ["Si", 0.715, 0.6232, 0.8172], ["O", 0.6729, 0.0148, 0.8576], ["O", 0.2892, 0.2252, 0.9141], ["O", 0.2499, 0.0114, 0.8693], ["O", 0.0243, 0.4878, 0.876], ["Ta", 0.1271, 0.1333, 0.562], ["Si", 0.0112, 0.8715, 0.5945], ["O", 0.1177, 0.2464, 0.5192], ["O", 0.7751, 0.5059, 0.9225], ["N", 0.2081, 0.3772, 0.8616], ["O", 0.1956, 0.104, 0.446], ["O", 0.7007, 0.4845, 0.5983], ["Si", 0.0858, 0.0903, 0.9595], ["O", 0.5296, 0.889, 0.6879], ["O", 0.5423, 0.6118, 0.4822], ["O", 0.3429, 0.6248, 0.7698], ["O", 0.6867, 0.09, 0.6256], ["O", 0.766, 0.0231, 0.4873], ["O", 0.0345, 0.2587, 0.8617], ["O", 0.4201, 0.3701, 0.8865], ["O", 0.338, 0.2002, 0.8422], ["Si", 0.6935, 0.6485, 0.686], ["Si", 0.4034, 0.0915, 0.5717], ["O", 0.9368, 0.3481, 0.9135], ["Si", 0.2775, 0.0705, 0.482], ["Ta", 0.1861, 0.5655, 0.665], ["O", 0.7471, 0.751, 0.9286], ["O", 0.1845, 0.0338, 0.7243], ["Si", 0.8687, 0.9341, 0.4836], ["O", 0.7182, 0.6408, 0.8632], ["Si", 0.8687, 0.7307, 0.538], ["O", 0.6419, 0.6872, 0.643], ["O", 0.4236, 0.7781, 0.513], ["O", 0.1516, 0.6765, 0.8996], ["O", 0.9668, 0.1326, 0.9719], ["O", 0.5785, 0.1199, 0.6881], ["Si", 0.2429, 0.4106, 0.608], ["O", 0.0476, 0.0457, 0.8441], ["O", 0.8259, 0.6316, 0.6754], ["Si", 0.1892, 0.9677, 0.7645], ["O", 0.9388, 0.187, 0.7259], ["O", 0.9323, 0.7315, 0.7349], ["O", 0.7289, 0.3006, 0.9288], ["O", 0.7674, 0.7039, 0.5676], ["O", 0.0799, 0.8807, 0.8899], ["O", 0.7635, 0.508, 0.8024], ["O", 0.9051, 0.9154, 0.62], ["O", 0.6331, 0.5511, 0.7045], ["Si", 0.0337, 0.5679, 0.84], ["O", 0.7209, 0.2744, 0.584], ["O", 0.0907, 0.0884, 0.913], ["N", 0.8285, 0.8091, 0.5003], ["O", 0.4651, 0.1704, 0.5405], ["O", 0.1742, 0.4365, 0.4931], ["N", 0.7079, 0.7648, 0.7177], ["N", 0.2739, 0.1346, 0.5836], ["O", 0.8568, 0.1242, 0.8678], ["O", 0.3401, 0.4393, 0.4501], ["O", 0.4814, 0.9013, 0.8968], ["Si", 0.3133, 0.2944, 0.8749], ["Si", 0.3078, 0.0744, 0.8336], ["Si", 0.2517, 0.6587, 0.9287], ["O", 0.9483, 0.1712, 0.8006], ["O", 0.117, 0.4274, 0.6284], ["O", 0.5163, 0.3401, 0.4917], ["O", 0.857, 0.3931, 0.9812], ["Si", 0.8287, 0.386, 0.9343], ["O", 0.2546, 0.9275, 0.6636], ["Si", 0.7759, 0.0392, 0.8885], ["O", 0.5739, 0.9324, 0.5072], ["Ta", 0.542, 0.9417, 0.8503], ["O", 0.7659, 0.0247, 0.6967], ["O", 0.1848, 0.7964, 0.8358], ["Si", 0.7313, 0.1431, 0.586], ["O", 0.1873, 0.607, 0.4548], ["O", 0.4107, 0.9076, 0.9718], ["O", 0.9986, 0.6947, 0.8497], ["O", 0.5086, 0.7685, 0.7535], ["O", 0.4458, 0.1282, 0.6154], ["O", 0.8369, 0.9269, 0.9005], ["O", 0.5951, 0.83, 0.8201], ["Si", 0.6491, 0.0423, 0.5075], ["O", 0.1649, 0.583, 0.8308], ["O", 0.7079, 0.0879, 0.924], ["O", 0.7658, 0.1279, 0.7642], ["O", 0.3543, 0.1917, 0.4797], ["O", 0.4151, 0.9661, 0.5564], ["O", 0.3213, 0.771, 0.9235], ["Ta", 0.267, 0.7458, 0.7938], ["O", 0.1301, 0.3584, 0.9326], ["O", 0.8585, 0.1106, 0.5836], ["O", 0.2067, 0.0488, 0.5192], ["O", 0.1054, 0.8147, 0.6207], ["Si", 0.1199, 0.0028, 0.8797], ["Si", 0.8696, 0.4668, 0.7791], ["Si", 0.6676, 0.1961, 0.9482], ["N", 0.064, 0.2367, 0.5957], ["O", 0.982, 0.3099, 0.6671], ["Si", 0.7415, 0.0113, 0.7432], ["O", 0.6664, 0.0883, 0.5503], ["O", 0.0883, 0.8237, 0.697], ["N", 0.53, 0.6352, 0.5609], ["O", 0.5865, 0.6247, 0.8045], ["O", 0.951, 0.1026, 0.6542], ["Si", 0.9181, 0.48, 0.5199], ["O", 0.1945, 0.6397, 0.9709], ["O", 0.8432, 0.8996, 0.9769], ["O", 0.3171, 0.3161, 0.6269]]}, "structure_after_r2scan": {"lattice_angstrom": [[12.219, 0.0, 0.0], [0.0, 12.219, 0.0], [0.0, 0.0, 34.679]], "sites_fractional": [["In", 0.0275, 0.0203, 0.4414], ["In", 0.2618, 0.2655, 0.4314], ["In", 0.0285, 0.5081, 0.4381], ["In", 0.2613, 0.7383, 0.4278], ["In", 0.4879, 0.0047, 0.4336], ["In", 0.7038, 0.207, 0.4413], ["In", 0.5039, 0.4627, 0.4544], ["In", 0.7763, 0.7594, 0.4432], ["As", 0.1269, 0.3787, 0.3904], ["As", 0.3849, 0.1382, 0.3875], ["As", 0.1298, 0.8772, 0.396], ["As", 0.4065, 0.6165, 0.3958], ["As", 0.6301, 0.3761, 0.401], ["As", 0.8773, 0.133, 0.4009], ["As", 0.6276, 0.8718, 0.4], ["As", 0.8845, 0.626, 0.3982], ["In", 0.9949, 0.2503, 0.3518], ["In", 0.2536, 0.0027, 0.3514], ["In", 0.0013, 0.7528, 0.3522], ["In", 0.2619, 0.5113, 0.3521], ["In", 0.5139, 0.2633, 0.3494], ["In", 0.7543, 0.0003, 0.3556], ["In", 0.5051, 0.7563, 0.3517], ["In", 0.7553, 0.5026, 0.354], ["As", 0.125, 0.125, 0.3083], ["As", 0.375, 0.375, 0.3083], ["As", 0.125, 0.625, 0.3083], ["As", 0.375, 0.875, 0.3083], ["As", 0.625, 0.125, 0.3083], ["As", 0.875, 0.375, 0.3083], ["As", 0.625, 0.625, 0.3083], ["As", 0.875, 0.875, 0.3083], ["In", 0.0, 0.0, 0.2643], ["In", 0.25, 0.25, 0.2643], ["In", 0.0, 0.5, 0.2643], ["In", 0.25, 0.75, 0.2643], ["In", 0.5, 0.0, 0.2643], ["In", 0.75, 0.25, 0.2643], ["In", 0.5, 0.5, 0.2643], ["In", 0.75, 0.75, 0.2643], ["As", 0.125, 0.375, 0.2202], ["As", 0.375, 0.125, 0.2202], ["As", 0.125, 0.875, 0.2202], ["As", 0.375, 0.625, 0.2202], ["As", 0.625, 0.375, 0.2202], ["As", 0.875, 0.125, 0.2202], ["As", 0.625, 0.875, 0.2202], ["As", 0.875, 0.625, 0.2202], ["In", 0.0, 0.25, 0.1762], ["In", 0.25, 0.0, 0.1762], ["In", 0.0, 0.75, 0.1762], ["In", 0.25, 0.5, 0.1762], ["In", 0.5, 0.25, 0.1762], ["In", 0.75, 0.0, 0.1762], ["In", 0.5, 0.75, 0.1762], ["In", 0.75, 0.5, 0.1762], ["As", 0.125, 0.125, 0.1321], ["As", 0.375, 0.375, 0.1321], ["As", 0.125, 0.625, 0.1321], ["As", 0.375, 0.875, 0.1321], ["As", 0.625, 0.125, 0.1321], ["As", 0.875, 0.375, 0.1321], ["As", 0.625, 0.625, 0.1321], ["As", 0.875, 0.875, 0.1321], ["In", 0.0117, 0.9904, 0.09], ["In", 0.244, 0.2508, 0.0865], ["In", 0.9918, 0.51, 0.0871], ["In", 0.2655, 0.7318, 0.0891], ["In", 0.5019, 0.9967, 0.0864], ["In", 0.7417, 0.253, 0.0891], ["In", 0.5048, 0.4944, 0.089], ["In", 0.7527, 0.7493, 0.0867], ["As", 0.1093, 0.3765, 0.0433], ["As", 0.3639, 0.1146, 0.0431], ["As", 0.1274, 0.8481, 0.0483], ["As", 0.3888, 0.6132, 0.0414], ["As", 0.6088, 0.3629, 0.0422], ["As", 0.8811, 0.1261, 0.0548], ["As", 0.6285, 0.8727, 0.0413], ["As", 0.8835, 0.6408, 0.0392], ["In", 0.9556, 0.2681, 0.0034], ["In", 0.2599, 0.9601, 0.003], ["In", 0.0013, 0.8036, 0.9882], ["In", 0.2479, 0.4903, 0.002], ["In", 0.4607, 0.2504, 0.996], ["In", 0.7655, 0.0148, 0.0061], ["In", 0.5442, 0.7112, 0.9992], ["In", 0.7441, 0.5016, 0.0094], ["O", 0.2051, 0.0414, 0.795], ["O", 0.7623, 0.7066, 0.7896], ["Si", 0.1572, 0.8099, 0.6612], ["O", 0.3029, 0.335, 0.9755], ["Si", 0.4944, 0.721, 0.7965], ["O", 0.9409, 0.7513, 0.9364], ["Si", 0.2567, 0.022, 0.6907], ["O", 0.3807, 0.7375, 0.8191], ["Si", 0.9938, 0.3231, 0.6195], ["Ta", 0.6355, 0.6203, 0.5927], ["O", 0.9701, 0.9952, 0.4972], ["O", 0.6846, 0.156, 0.9916], ["Si", 0.9007, 0.5957, 0.7024], ["N", 0.5748, 0.1249, 0.4763], ["Si", 0.0458, 0.7637, 0.7385], ["O", 0.4097, 0.0055, 0.8229], ["O", 0.8897, 0.599, 0.5232], ["O", 0.2445, 0.1273, 0.6634], ["Si", 0.7667, 0.377, 0.5803], ["O", 0.0991, 0.96, 0.9749], ["Si", 0.1169, 0.3598, 0.5291], ["Si", 0.8298, 0.8227, 0.9323], ["O", 0.2215, 0.6961, 0.6663], ["Si", 0.897, 0.1918, 0.6793], ["O", 0.7989, 0.9019, 0.7588], ["Si", 0.2125, 0.5392, 0.7501], ["N", 0.3635, 0.9579, 0.4742], ["Si", 0.0483, 0.3467, 0.8882], ["O", 0.7647, 0.2125, 0.6731], ["Si", 0.9247, 0.0296, 0.612], ["Ta", 0.6578, 0.6033, 0.9132], ["O", 0.0091, 0.4273, 0.5418], ["O", 0.5109, 0.736, 0.9416], ["O", 0.8765, 0.9032, 0.4391], ["O", 0.8794, 0.3779, 0.6046], ["O", 0.2625, 0.86, 0.7624], ["O", 0.5242, 0.5374, 0.8932], ["O", 0.9153, 0.4383, 0.4731], ["O", 0.8344, 0.3247, 0.7714], ["Si", 0.8578, 0.1963, 0.7644], ["Si", 0.7835, 0.7724, 0.7498], ["O", 0.1651, 0.163, 0.9737], ["O", 0.2098, 0.4371, 0.7817], ["Si", 0.4708, 0.2079, 0.4984], ["Si", 0.4039, 0.4874, 0.8819], ["O", 0.3726, 0.0332, 0.7135], ["Si", 0.4146, 0.8233, 0.9324], ["O", 0.336, 0.5686, 0.5104], ["O", 0.7965, 0.4027, 0.5352], ["Si", 0.0831, 0.7448, 0.8706], ["O", 0.012, 0.586, 0.679], ["N", 0.5863, 0.962, 0.7461], ["Si", 0.5683, 0.8303, 0.7249], ["O", 0.2658, 0.5143, 0.6213], ["N", 0.034, 0.9907, 0.5833], ["Si", 0.2591, 0.5109, 0.4786], ["Si", 0.4525, 0.6398, 0.5192], ["N", 0.214, 0.4887, 0.7056], ["Si", 0.9555, 0.1375, 0.8437], ["Si", 0.3005, 0.1711, 0.6245], ["Si", 0.2163, 0.2654, 0.9485], ["O", 0.6353, 0.5826, 0.9716], ["Si", 0.5011, 0.008, 0.7082], ["O", 0.9587, 0.771, 0.562], ["O", 0.0563, 0.8739, 0.7665], ["O", 0.2136, 0.3814, 0.5604], ["O", 0.3208, 0.5396, 0.9143], ["Si", 0.4293, 0.8976, 0.5131], ["Si", 0.2269, 0.4603, 0.828], ["O", 0.5232, 0.2022, 0.945], ["O", 0.8776, 0.5054, 0.7346], ["O", 0.9523, 0.4976, 0.8034], ["Si", 0.6821, 0.1081, 0.6705], ["O", 0.3489, 0.5103, 0.8396], ["N", 0.1233, 0.6604, 0.756], ["Si", 0.6947, 0.6113, 0.8133], ["O", 0.6548, 0.0055, 0.856], ["O", 0.2778, 0.2106, 0.9123], ["O", 0.233, 0.996, 0.8667], ["O", 0.0079, 0.4693, 0.8749], ["Ta", 0.108, 0.119, 0.5586], ["Si", 0.998, 0.8576, 0.5944], ["O", 0.1021, 0.2351, 0.5159], ["O", 0.7624, 0.4914, 0.9191], ["N", 0.1919, 0.3638, 0.8611], ["O", 0.1873, 0.098, 0.4446], ["O", 0.6862, 0.4738, 0.5948], ["Si", 0.0672, 0.0791, 0.9574], ["O", 0.5057, 0.8852, 0.6876], ["O", 0.5331, 0.6026, 0.484], ["O", 0.3166, 0.6101, 0.7662], ["O", 0.6643, 0.0803, 0.6256], ["O", 0.756, 0.0135, 0.4884], ["O", 0.0235, 0.2377, 0.8612], ["O", 0.4072, 0.3538, 0.8827], ["O", 0.3168, 0.1862, 0.8396], ["Si", 0.6695, 0.6352, 0.6867], ["Si", 0.3849, 0.0806, 0.5707], ["O", 0.9226, 0.3299, 0.912], ["Si", 0.2681, 0.0607, 0.4803], ["Ta", 0.1636, 0.553, 0.6629], ["O", 0.7272, 0.7398, 0.9264], ["O", 0.1614, 0.0214, 0.723], ["Si", 0.8613, 0.9276, 0.4858], ["O", 0.703, 0.6279, 0.8598], ["Si", 0.8536, 0.7192, 0.5391], ["O", 0.6153, 0.6688, 0.644], ["O", 0.4095, 0.7675, 0.5118], ["O", 0.1359, 0.6588, 0.9003], ["O", 0.9513, 0.13, 0.9687], ["O", 0.5594, 0.1143, 0.6887], ["Si", 0.223, 0.3987, 0.6061], ["O", 0.0263, 0.025, 0.8434], ["O", 0.8018, 0.6202, 0.6745], ["Si", 0.1658, 0.9541, 0.7628], ["O", 0.9223, 0.1758, 0.7244], ["O", 0.909, 0.7203, 0.7327], ["O", 0.7157, 0.2882, 0.9297], ["O", 0.7517, 0.6978, 0.5688], ["O", 0.068, 0.8634, 0.8906], ["O", 0.743, 0.4962, 0.7988], ["O", 0.8914, 0.8997, 0.6198], ["O", 0.6185, 0.5416, 0.7099], ["Si", 0.0145, 0.5522, 0.8396], ["O", 0.7031, 0.2609, 0.5824], ["O", 0.08, 0.0702, 0.9118], ["N", 0.8209, 0.8016, 0.5016], ["O", 0.4514, 0.162, 0.5415], ["O", 0.1614, 0.4276, 0.4912], ["N", 0.6849, 0.7587, 0.7156], ["N", 0.2538, 0.1218, 0.5815], ["O", 0.8404, 0.1128, 0.8661], ["O", 0.332, 0.4301, 0.4507], ["O", 0.4647, 0.8945, 0.8951], ["Si", 0.2979, 0.2799, 0.8727], ["Si", 0.2881, 0.0604, 0.8307], ["Si", 0.2438, 0.6434, 0.9261], ["O", 0.9345, 0.1573, 0.7988], ["O", 0.0958, 0.4146, 0.6252], ["O", 0.5062, 0.3303, 0.4924], ["O", 0.8471, 0.3876, 0.9791], ["Si", 0.8166, 0.3728, 0.9325], ["O", 0.2404, 0.9125, 0.6647], ["Si", 0.7584, 0.0277, 0.8861], ["O", 0.5618, 0.9203, 0.5058], ["Ta", 0.5229, 0.9334, 0.8482], ["O", 0.7449, 0.0151, 0.6962], ["O", 0.1633, 0.7793, 0.8348], ["Si", 0.713, 0.1297, 0.5861], ["O", 0.182, 0.6022, 0.4554], ["O", 0.3843, 0.8997, 0.9686], ["O", 0.9801, 0.6777, 0.8512], ["O", 0.4865, 0.7611, 0.7524], ["O", 0.4225, 0.1147, 0.6152], ["O", 0.8187, 0.9146, 0.8979], ["O", 0.5693, 0.8156, 0.8201], ["Si", 0.6373, 0.0297, 0.5076], ["O", 0.1456, 0.5675, 0.8302], ["O", 0.6967, 0.0748, 0.9235], ["O", 0.7491, 0.1176, 0.7637], ["O", 0.3456, 0.1805, 0.4798], ["O", 0.4009, 0.9566, 0.5544], ["O", 0.3078, 0.7581, 0.9179], ["Ta", 0.2417, 0.7309, 0.7913], ["O", 0.1149, 0.3373, 0.9319], ["O", 0.8397, 0.0955, 0.5846], ["O", 0.1956, 0.0361, 0.5168], ["O", 0.0932, 0.8018, 0.6204], ["Si", 0.1041, 0.9846, 0.8778], ["Si", 0.8513, 0.4544, 0.7768], ["Si", 0.6534, 0.1823, 0.9472], ["N", 0.0455, 0.2224, 0.5923], ["O", 0.9661, 0.2949, 0.6643], ["Si", 0.7209, 0.0018, 0.7426], ["O", 0.6496, 0.0711, 0.551], ["O", 0.0682, 0.8129, 0.696], ["N", 0.5128, 0.6285, 0.5624], ["O", 0.5652, 0.6128, 0.8027], ["O", 0.9352, 0.087, 0.6538], ["Si", 0.9016, 0.4678, 0.5179], ["O", 0.205, 0.6245, 0.97], ["O", 0.8368, 0.8888, 0.9742], ["O", 0.2932, 0.3026, 0.6259]]}, "definitions": "The barrier for holes is the channel's valence edge less the insulator's, and that for electrons is the insulator's conduction edge less the channel's. By our own rule, the glass's valence edge passes over one filled level for every 20 anions, which in oxides usually puts it 0.2 to 0.7 eV under the highest, and with nitrogen can put it further. Its conduction edge passes over up to as many empty levels that are spread over fewer than ten atoms.", "notes_on_the_results": {"why_null": "Most of this design's stacks have no gap, so charge can cross their interfaces and pin the line-up. The mean barriers are left null, as are those of each stack with no gap."}, "run_times": ["r²SCAN and HSE06 on the channel's crystal in our DFT code (8 atoms): 52 s on 16 vCPUs (AMD EPYC).", "melt, quench and vibrations of the glass with PET-MAD, 6 runs (115 atoms): 2,370 to 4,252 s each on 4 vCPUs (AMD EPYC).", "r²SCAN relaxation of the glass in our DFT code, 6 runs (115 atoms): 132 to 365 s each on 16 vCPUs (AMD EPYC, Intel Xeon).", "levels of the glass in our DFT code, once with HSE06 and twice with dielectric-dependent PBE0, 6 runs (115 atoms): 312 to 806 s each on 16 vCPUs (AMD EPYC, Intel Xeon).", "melt and quench of the insulator on the channel with PET-MAD, 10 runs (271 atoms): 1,083 to 1,576 s each on 16 vCPUs (AMD EPYC).", "r²SCAN relaxation of the stack in our DFT code, 10 runs (271 atoms): 432 to 842 s each on 16 vCPUs (AMD EPYC, Intel Xeon)."]}